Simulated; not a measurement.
{"formula": "Y8SiSe3S3", "space_group": "R-3m", "property": "relaxed structure and formation energy", "method": {"name": "r²SCAN", "program": "dft", "known_error": "On compounds other than oxides and halides in our tests, it missed measured formation enthalpies by 0.06 eV per atom and volumes by 1.6% on average. Its competing phases and elements may have used any of our builds. Put on one zero, their energies agreed within 0.13 meV per atom in nine of ten, but about one magnetic run in fifty ended in another state."}, "notes": ["A learned potential took the relaxation's first steps, and DFT finished it. No distortion of lower symmetry was looked for, except any that an order of spins or orbitals brings, so the crystal may be unstable against one.", "The hull is built from a list of measured and predicted phases of these elements, in the same method. Most of those were relaxed by a learned potential and then loosely by DFT, which in a few left the potential's cell as it was.", "In our tests the cohesive energies of 22 transition metals missed by 0.4 eV per atom on average, and a compound carries its elements' errors in proportion.", "The states at the Fermi level are averaged over about 0.1 eV.", "A label such as Y1 counts that element's sites, in the structure's order.", "The formation energy is relative to hcp Y (ferromagnetic in r²SCAN, unlike the real metal; the moments lower that metal by about 40 meV per Y atom), diamond Si, trigonal Se and orthorhombic S₈.", "Our list of phases has no other structure of this formula, so none was compared."], "values": {"formation_energy_eV_per_atom": -1.876, "energy_above_hull_meV_per_atom": 14, "cohesive_energy_eV_per_atom": 5.48, "band_gap_eV": 0.0, "states_at_fermi_level_per_eV_per_atom": 0.38, "unenhanced_sommerfeld_coefficient_mJ_per_K2_per_mol_of_atoms": 0.89, "density_g_per_cm3": 4.93, "volume_Å3_per_atom": 24.08, "magnetic_order": "none", "dimensions_of_bonding": 3, "is_polar": false, "nearest_neighbours_Å": {"Y–S": 2.74, "Y–Si": 2.78, "Y–Se": 2.89}, "neighbours": {"Y1": "3 S at 2.74 Å and 3 Se at 2.91 Å [YS₃Se₃ octahedron, angles 86 to 93°]", "Y2": "2 S at 2.76 Å, 1 Si at 2.78 Å and 2 Se at 2.89 Å [YS₂Se₂, flat, with angles of 87, 90, 92 and 177°]", "Si": "6 Y at 2.78 Å [octahedron]", "Se": "6 Y (4 at 2.89 and 2 at 2.91 Å)", "S": "6 Y (2 at 2.74 and 4 at 2.76 Å)"}, "shortest_distances_of_other_pairs_Å": {"Y–Y": 3.81}, "lowest_mixture_of_other_formulas": [{"formula": "Y6SiSe3S2", "space_group": "C2/m", "share_of_atoms": 0.8, "formation_energy_eV_per_atom": -1.984, "structure_is_from": "Alexandria"}, {"formula": "Y6S5", "space_group": "C2/m", "share_of_atoms": 0.147, "formation_energy_eV_per_atom": -2.068, "structure_is_from": "Alexandria"}, {"formula": "Y", "share_of_atoms": 0.053}], "energy_above_that_mixture_meV_per_atom": 14}, "structure": {"cell": {"a": 7.955, "c": 19.773}, "sites": [["Y", "6c", 0, 0, 0.2574], ["Y", "18h", 0.1658, 0.8342, 0.5884], ["Si", "3a", 0, 0, 0], ["Se", "9d", 0.5, 0, 0.5], ["S", "9e", 0.5, 0, 0]], "relaxed_in": "r²SCAN", "before_relaxation": {"source": "a calculated one from the Alexandria database", "space_group": "R-3m", "cell": {"a": 7.969, "c": 19.842}, "sites": [["Y", "6c", 0, 0, 0.2575], ["Y", "18h", 0.1658, 0.8342, 0.5884], ["Si", "3a", 0, 0, 0], ["Se", "9d", 0.5, 0, 0.5], ["S", "9e", 0.5, 0, 0]]}}, "notes_on_the_results": {"notes": ["Through its 3 Se and 3 S, Y1 shares edges with 12 Y, and corners with 6 Y (Y–S/Se–Y 180°). Through its 2 Se and 2 S, Y2 shares edges with 4 Y, and corners with 12 Y (Y–S/Se–Y 88 to 180°). That count leaves out Si.", "No lower state came from starting with parallel spins."]}, "run_times": {"relaxation_and_ground_state": ["The learned potential PET-MAD, first guess at the structure, which DFT may not use (15 atoms): 14 s on 4 vCPUs (AMD EPYC).", "r²SCAN single point, 4 runs (15 atoms): from 13 s (98 k-points, light settings) to 28 s (98 k-points, spin-polarised, light settings) on 4 vCPUs (AMD EPYC), summing to 90 s.", "r²SCAN single point (15 atoms, 320 k-points): 12 s on 16 vCPUs (AMD EPYC).", "r²SCAN relaxation (15 atoms, 5×5×5 k-mesh, 5 steps): 13 s on 16 vCPUs (AMD EPYC).", "r²SCAN single point with band energies (15 atoms, 5×5×5 k-mesh, bands at 90 k-points): 15 s on 16 vCPUs (AMD EPYC).", "Together these used 18 vCPU-minutes."]}}